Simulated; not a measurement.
{"formula": "Fr2NaEuBr6", "space_group": "Fm-3m", "property": "relaxed structure and formation energy", "method": {"name": "r²SCAN+rVV10", "program": "dft", "known_error": "On compounds with a large volume per atom in our tests, it missed measured formation enthalpies by 0.06 eV per atom and volumes by 1.7% on average."}, "notes": ["DFT took every step of the relaxation. No distortion of lower symmetry was looked for, except any that an order of spins or orbitals brings, so the crystal may be unstable against one.", "The values with spin–orbit coupling rest on a further run, with no atom moved and the spins started along c. All the others leave it out.", "The hull is built from a list of measured and predicted phases of these elements, in the same method. Most of those were relaxed by a learned potential and then loosely by DFT, which in a few left the potential's cell as it was.", "Our list of phases has no other structure of this formula, so none was compared.", "Nearly all the compounds of Fr from which the hull is built are copies of like elements' compounds, so a missing competing phase is likelier than usual.", "r²SCAN puts Eu's filled 4f levels too high, which narrows the gap of a compound of divalent Eu or closes it, and its volume can be 5% too small. It also binds trivalent Eu too weakly, by about 0.6 eV for each Eu atom beyond its usual error, in our test against measurement.", "Francium has no stable isotope, so this crystal is radioactive.", "Its gap is called direct or indirect in the zone of the magnetic cell, which is twice as large as the crystal's primitive cell and folds its bands.", "Beside the open 4f shell of trivalent Ce, Eu or Yb, the gap in r²SCAN+rVV10 usually opens at the 4f levels, and was 4 to 8 times too narrow in our tests on five oxides.", "r²SCAN+rVV10 can choose the wrong magnetic order, or give one to a crystal that really has none."], "caution": "Some of these results are doubtful; see the notes after them.", "values": {"formation_energy_eV_per_atom": -1.947, "energy_above_hull_meV_per_atom": 0, "band_gap_eV": 0.28, "gap_is_direct": false, "least_direct_gap_eV": 0.3, "density_g_per_cm3": 5.0, "volume_Å3_per_atom": 36.53, "magnetic_order": "antiferromagnetic", "kind_of_order_is_decided_in_this_method": false, "net_moment_μB_per_formula_unit": 0.0, "formation_energy_with_spin_orbit_eV_per_atom": -1.951, "band_gap_with_spin_orbit_eV": 0.22, "dimensions_of_bonding": 3, "is_polar": false, "nearest_neighbours_Å": {"Eu–Br": 2.83, "Na–Br": 2.85, "Fr–Br": 4.01}, "neighbours": {"Fr": "12 Br at 4.01 Å [FrBr₁₂ cuboctahedron]", "Na": "6 Br at 2.85 Å [NaBr₆ octahedron]", "Eu": "6 Br at 2.83 Å [EuBr₆ octahedron]", "Br": "1 Eu at 2.83 Å, 1 Na at 2.85 Å and 4 Fr at 4.01 Å"}, "lowest_mixture_of_other_formulas": [{"formula": "Fr3EuBr6", "space_group": "P2_1/c", "share_of_atoms": 0.636, "formation_energy_eV_per_atom": -1.974, "structure_is_by_analogy": true}, {"formula": "NaBr", "space_group": "Fm-3m", "share_of_atoms": 0.164, "formation_energy_eV_per_atom": -1.8, "structure_is_from": "the Materials Project"}, {"formula": "NaEu2Br6", "space_group": "P-3", "share_of_atoms": 0.164, "formation_energy_eV_per_atom": -2.085, "structure_is_by_analogy": true}, {"formula": "FrBr3", "space_group": "Pnma", "share_of_atoms": 0.036, "formation_energy_eV_per_atom": -1.066, "structure_is_by_analogy": true}], "energy_above_that_mixture_meV_per_atom": -16}, "structure": {"cell": {"a": 11.348}, "sites": [["Fr", "8c", 0.25, 0.25, 0.25], ["Na", "4a", 0, 0, 0], ["Eu", "4b", 0.5, 0.5, 0.5], ["Br", "24e", 0.2509, 0, 0]], "relaxed_in": "r²SCAN+rVV10", "before_relaxation": {"source": "a guess, made by putting other elements into another crystal's structure, with its cell estimated from like compounds, by learned potentials and a fit to DFT's volumes", "space_group": "Fm-3m", "cell": {"a": 11.551}, "sites": [["Fr", "8c", 0.25, 0.25, 0.25], ["Na", "4a", 0, 0, 0], ["Eu", "4b", 0.5, 0.5, 0.5], ["Br", "24e", 0.2509, 0, 0]]}}, "notes_on_the_results": {"notes": ["Through its 6 Br, Na shares corners with 6 Eu. Through its 6 Br, Eu shares corners with 6 Na. That count leaves out Fr.", "The formation energy is relative to bcc Fr (a calculated form, as the solid has never been made), bcc Na, distorted bcc Eu (antiferromagnetic in r²SCAN+rVV10) and solid Br₂.", "The relaxed crystal is itself among the listed phases, one built by analogy with a form of Cs₂NaNdBr₆.", "Its Eu has a moment of about 6 μB, which marks it as trivalent, or nearly so. The real trivalent ion has no moment in its ground state, since its orbital moment, which is left out here, cancels its spin. r²SCAN+rVV10 also puts its one empty majority-spin 4f level at or just above the Fermi level, which closes any real gap or makes it far too narrow.", "The magnetic order is undecided, since the lowest states are too close to rank with confidence. The spins lie 8.0 Å or more apart and hardly couple, so they would be paramagnetic at all but the lowest temperatures.", "A distortion to a lower symmetry strains the crystal by up to 1.3%, which is averaged out in the structure that is given.", "Spin–orbit coupling changes the gap by at most a third, and on average narrows the direct gaps by under a third of the least one, so the bands are taken not to be inverted by it."]}, "run_times": {"relaxation_and_ground_state": ["r²SCAN+rVV10 single point, 8 runs (10 atoms, spin-polarised): from 23 s to 78 s (both of those: 3×3×3 k-mesh, light settings) on 4 vCPUs, summing to 7.2 min.", "r²SCAN+rVV10 single point, 5 runs (20 atoms, spin-polarised): from 16 s (32 k-points, light settings) to 55 s (64 k-points) on 16 vCPUs (AMD EPYC), summing to 2.6 min.", "r²SCAN+rVV10 relaxation, 6 runs (spin-polarised): from 27 s (10 atoms, 5×5×5 k-mesh, 2 steps) to 8.6 min (20 atoms, 64 k-points, 6 steps) on 16 vCPUs, summing to 15 min.", "r²SCAN+rVV10 single point with band energies, 3 runs (20 atoms, spin-polarised): from 66 s (64 k-points, bands at 8 k-points) to 98 s (64 k-points, bands at 29 k-points) on 16 vCPUs (AMD EPYC), summing to 4.1 min.", "r²SCAN+rVV10+SOC single point with band energies, 2 runs (20 atoms, 25 k-points): 6.2 min (bands at 6 k-points) and 18 min (with a search for the band edges over many further k-points) on 16 vCPUs (AMD EPYC).", "Together these used 13 vCPU-hours."]}}